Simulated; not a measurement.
{"formula": "Zn2TeSe", "space_group": "P3m1", "property": "point defect", "of": {"defect": "Se on Te's site"}, "method": {"name": "HSE06 supercell at one k-point, with the atoms held where r²SCAN+rVV10 left them after a search in PBEsol, and corrected for its size", "program": "VASP 6.6.1, with our DFT code for the band gap and the permittivities, and pydefect 0.10.1 for the correction"}, "notes": ["Charges from +2 to −2 were calculated, in a supercell of 48 atoms whose images lie 10.7 Å apart. There, at one mean-value k-point, away from Γ, VASP relaxed 15 defect structures with PBEsol, and then, with r²SCAN+rVV10, the best at each charge that the defect held. A relaxation stops, often at its first step in the second functional, once it is predicted to gain under 4 meV more in the first or 8 meV in the second, and that gain is counted. One that runs out of steps may have up to 50 meV left. The size correction (after Kumagai and Oba) uses a static permittivity of 9.7 to 10.1 by axis.", "An electron that might trap itself beside it wasn't sought. Only the nearest neighbours are listed, so longer bonds may be left out.", "The remaining notes are on the crystal's structure and ground state.", "Without spin–orbit coupling, a narrow gap in r²SCAN+rVV10 of a compound of Sb, Te, Hg or Tl can be too wide as well as too narrow.", "With spin–orbit coupling a gap in r²SCAN+rVV10 is usually too narrow, so it needn't be nearer the real one than the gap without."], "caution": "The crystal's structure or ground state is in some doubt; see the notes after the results.", "structure": {"cell": {"a": 4.139, "c": 6.809}, "sites": [["Zn", "1a", 0, 0, 0], ["Zn", "1b", "1/3", "2/3", 0.4679], ["Te", "1a", 0, 0, 0.613], ["Se", "1b", "1/3", "2/3", 0.1092]], "relaxed_in": "r²SCAN+rVV10", "starting_structure": "a calculated one from the Alexandria database"}, "values": {"host_band_gap_eV": 1.5, "stable_charges": [0], "transition_levels": []}, "ground_state": {"method": "r²SCAN+rVV10", "program": "our DFT code", "energy_above_hull_meV_per_atom": 36, "magnetic_order": "none"}, "notes_on_the_results": {"notes": ["VASP then ran HSE06 on one of the defect's structures and on the perfect cell, with the atoms held. Those are the states that were stable in r²SCAN or might become so, and the hybrid hasn't tested any other charge. The valence-band top is the perfect cell's highest level, moved by r²SCAN's step from its k-point to the true top, and the gap of 1.5 eV is HSE06's by our DFT code. These values leave out spin–orbit coupling, which narrows the ground state's gap by 0.26 eV.", "The defect is neutral at every Fermi level, with no level found in the gap. No positive state was found to be stable in the gap. No negative state was found to be stable in the gap.", "Counting from the valence-band top, the study from r²SCAN+rVV10's energies, in the same gap, has no level in the gap.", "At a charge of 0, it has 4 Zn at 2.44 to 2.52 Å, where Te had 4 Zn at 2.59 to 2.63 Å.", "The remaining notes are on the crystal's structure and ground state.", "Another structure of this formula, one from Alexandria in space group I-42d, lies 22 meV per atom below the crystal."], "on_the_method": {"known_error": "This sort of defect wasn't checked systematically, but donors' levels deeper than 0.1 eV were 0.3 eV from measured ones on average, and anion vacancies' 0.5 eV."}}, "run_times": {"this_property": ["Our DFT code, r²SCAN single point, 2 runs (4 atoms): 5 s (144 k-points) and 7 s (450 k-points) on 4 vCPUs (AMD EPYC).", "Our DFT code, r²SCAN single point with band energies, 2 runs (4 atoms, 144 k-points): 5 s (bands at 4 k-points) and 9 s (bands at 82 k-points) on 4 vCPUs (AMD EPYC).", "Our DFT code, HSE06 single point (4 atoms, 196 k-points): 19 s on 16 vCPUs (AMD EPYC).", "Our DFT code, r²SCAN single point with band energies (4 atoms, 240 k-points, bands at 4 k-points): 5 s on 4 vCPUs (AMD EPYC).", "Our DFT code, r²SCAN DFPT Γ-point phonons, permittivity and Born charges with their ground state (4 atoms, 288 k-points, 972-point k-mesh for the density and further k-points of its own for the field's response): 25 s on 16 vCPUs (AMD EPYC).", "pydefect, finite-size charge corrections, 12 runs: 2 to 3 s each on 4 vCPUs (AMD EPYC), summing to 27 s.", "Its runs, timed or not, include those on the perfect crystal, and the semilocal search for the defect's structures."]}}